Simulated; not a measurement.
{"formula": "Mg6RuTe2", "space_group": "P-62m", "property": "orbital make-up of the electronic states", "method": {"name": "r²SCAN, with Löwdin's projections of the states", "program": "our DFT code", "known_error": "In our tests on 61 crystals, our DFT code and VASP agreed within 0.05 eV on a centre and 1 point on a share nine times in ten, but another choice of orbitals often changes a share by 10 to 60% of itself, and typically moves a centre by 0.1 eV, or by 0.3 for an early metal's d and 0.7 for a metal's p."}, "notes": ["Our DFT code projects the states on free atoms' orbitals, made orthogonal by Löwdin's method, and our own script averages over energy, so counts and shares are approximate.", "A shell's centre is the mean energy of the middle 80% of its filled states, over all its element's atoms, and its marks are the means around their 10% and 90% points. Its count includes its share of the bonds, so a formally empty shell has one too.", "Energies are from the Fermi level, and states are counted down to −12 eV, or −17 for Te 5s and Te 5p. A shell may have gaps between its marks, so its centre is a mean and needn't be a level. Weight in a distant band can pull a mark far out, and the centre too.", "Densities of states are of both spins, and are converged to about 5%, except beside narrow peaks and in dips. Those at the Fermi level are averaged over about 0.1 eV, so beside a steep edge they take in its tail.", "These states are calculated without spin–orbit coupling, which would split Te 5p.", "The remaining notes are on the crystal's structure and ground state.", "The magnetic orders were compared without spin–orbit coupling, which is strong on Ru, and can change which is lowest.", "r²SCAN can give a metal moments that are too large, or that the real one lacks, and can choose the wrong order."], "caution": "Some of these results are doubtful; see the notes after them.", "values": {"filled_shells": {"Ru 4d": {"electrons_per_atom": 8.3, "centre_eV": -1.34, "lower_mark_eV": -2.1, "upper_mark_eV": -0.7}, "Te 5s": {"electrons_per_atom": 1.9, "centre_eV": -11.82, "lower_mark_eV": -12.2, "upper_mark_eV": -8.9}, "Te 5p": {"electrons_per_atom": 5.3, "centre_eV": -3.46, "lower_mark_eV": -5.2, "upper_mark_eV": -1.2}}, "states_at_the_fermi_level_per_eV_per_atom": 0.19, "mean_states_per_eV_per_atom_in_ranges_from_the_fermi_level": {"−1.5 to 0 eV": 0.72, "−0.3 to 0 eV": 0.39, "0 to 0.3 eV": 0.12, "0 to 1.5 eV": 0.16}, "shares_at_the_fermi_level_percent": {"Ru 4d": 17, "Te 5p": 16, "Te 5s": 1, "the rest": 65}, "states_at_the_fermi_level_per_eV_per_atom_of_its_element": {"Ru 4d": 0.3, "Te 5s": 0.008, "Te 5p": 0.14}}, "structure": {"cell": {"a": 7.679, "c": 3.982}, "sites": [["Mg", "3f", 0.35, 0, 0], ["Mg", "3g", 0.7663, 0, 0.5], ["Ru", "1a", 0, 0, 0], ["Te", "2d", "1/3", "2/3", 0.5]], "relaxed_in": "r²SCAN", "starting_structure": "a calculated one from the Alexandria database"}, "ground_state": {"method": "r²SCAN", "program": "our DFT code", "energy_above_hull_meV_per_atom": 119, "magnetic_order": "ferromagnetic", "kind_of_order_is_decided_in_this_method": false}, "notes_on_the_results": {"notes": ["Within 1.5 eV of the Fermi level the density of states, per eV and atom and averaged over about 0.1 eV, is highest (1.49) at −1.15 eV. It stays above half of that from −1.93 to −0.98 eV, which reaches beyond those 1.5 eV. Within 1.5 eV of the Fermi level it is lowest (0.050) at +0.40 eV.", "The rest of the states lies in shells that aren't named, such as most elements' outer s, or in no orbital, as between the atoms. At the Fermi level it is so large that the named shells are a poor description. Most metals' empty p shells aren't projected on, so their neighbours' counts and shares take in part of that weight.", "The remaining notes are on the crystal's structure and ground state.", "The magnetic order is undecided, since the lowest states are too close to rank with confidence."]}, "run_times": {"this_property": ["Our DFT code, r²SCAN single point with density of states (9 atoms, 324 k-points, 1,700-point k-mesh for the density of states, spin-polarised): 56 s on 16 vCPUs (Intel Xeon)."]}}